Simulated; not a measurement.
{"series": "Ir adatoms on Ru(0001), under strain", "what_changes": "the biaxial strain", "about": "These values are gathered from the members' own records, and the series may have further members that aren't given here. A pair of members is compared in the methods that have both. The methods disagree on it if two put it in opposite orders, each by more than any stated margin, and it's otherwise too close to tell if one is within that margin. Signs are counted likewise. A percentage is null where the mean size is within the margin. Agreement between methods doesn't show that they're right.", "quantities": [{"quantity": "barrier for hopping, in the easiest direction, in eV", "methods_and_checks": [{"for": ["3% of biaxial compression", "1.5% of biaxial compression", "1.5% of biaxial tension", "3% of biaxial tension"], "about": "Plane-wave PAW in the DFT code. Sites and paths were searched on a learned potential that was corrected to each member's first method, and were converged in every semilocal one, while any hybrid's values are single points. A barrier for hopping is the highest saddle on the lowest route that was found from the adatom's lowest site to a copy of it, less that site's energy. On flat faces, mostly of metals, r²SCAN+rVV10's barriers have a median error of 26% against 87 measurements, which misses our mark of 20%. No strained, capped, alloyed or partly covered metal was among them."}, {"for": ["no strain"], "about": "Plane-wave PAW in the DFT code. Sites and paths were searched on a learned potential that was corrected to each member's first method, and were converged in every semilocal one, while any hybrid's values are single points. A barrier for hopping is the highest saddle on the lowest route that was found from the adatom's lowest site to a copy of it, less that site's energy. On flat faces, mostly of metals, r²SCAN+rVV10's barriers have a median error of 26% against 87 measurements, which misses our mark of 20%."}], "members": [{"member": "3% of biaxial compression", "r²SCAN+rVV10": 0.397, "PBEsol": 0.397, "RPBE": 0.37}, {"member": "1.5% of biaxial compression", "r²SCAN+rVV10": 0.464, "PBEsol": 0.47, "RPBE": 0.433}, {"member": "no strain", "r²SCAN+rVV10": 0.54, "PBEsol": 0.554, "RPBE": 0.51}, {"member": "1.5% of biaxial tension", "r²SCAN+rVV10": 0.609, "PBEsol": 0.64, "RPBE": 0.591}, {"member": "3% of biaxial tension", "r²SCAN+rVV10": 0.653, "PBEsol": 0.706, "RPBE": 0.657}], "agreement": {"margin": 0.02, "all methods": {"on_each_member's_sign": {"agree": 5, "disagree": 0}, "on_each_pair's_order": {"agree": 10, "disagree": 0}}, "PBEsol against r²SCAN+rVV10": {"on_each_member's_sign": {"agree": 5, "disagree": 0}, "on_each_pair's_order": {"agree": 10, "disagree": 0}, "mean_difference": 0.0208, "mean_absolute_difference_as_percent_of_the_mean_size": 3.9, "mean_absolute_difference_in_changes_between_members_as_percent_of_their_mean_size": 19.9}, "RPBE against r²SCAN+rVV10": {"on_each_member's_sign": {"agree": 5, "disagree": 0}, "on_each_pair's_order": {"agree": 10, "disagree": 0}, "mean_difference": -0.0204, "mean_absolute_difference_as_percent_of_the_mean_size": 4.1, "mean_absolute_difference_in_changes_between_members_as_percent_of_their_mean_size": 12.5}}}, {"quantity": "adsorption energy, in eV", "methods_and_checks": ["Plane-wave PAW in the DFT code. Sites and paths were searched on a learned potential that was corrected to each member's first method, and were converged in every semilocal one, while any hybrid's values are single points. An adsorption energy is from the clean slab and the free atom, and is negative where the atom binds. Against 26 measured adsorption energies of metal atoms, nearly all on metals, r²SCAN+rVV10's median error is 26% (0.53 eV; always guessing the measured median gives 15%), and it binds too strongly in 21. That misses our mark of 10%."], "members": [{"member": "3% of biaxial compression", "r²SCAN+rVV10": -5.841, "PBEsol": -6.588, "RPBE": -5.183}, {"member": "1.5% of biaxial compression", "r²SCAN+rVV10": -5.981, "PBEsol": -6.725, "RPBE": -5.297}, {"member": "no strain", "r²SCAN+rVV10": -6.135, "PBEsol": -6.874, "RPBE": -5.426}, {"member": "1.5% of biaxial tension", "r²SCAN+rVV10": -6.327, "PBEsol": -7.054, "RPBE": -5.586}, {"member": "3% of biaxial tension", "r²SCAN+rVV10": -6.526, "PBEsol": -7.243, "RPBE": -5.749}], "agreement": {"margin": 0.02, "all methods": {"on_each_member's_sign": {"agree": 5, "disagree": 0}, "on_each_pair's_order": {"agree": 10, "disagree": 0}}, "PBEsol against r²SCAN+rVV10": {"on_each_member's_sign": {"agree": 5, "disagree": 0}, "on_each_pair's_order": {"agree": 10, "disagree": 0}, "mean_difference": -0.735, "mean_absolute_difference_as_percent_of_the_mean_size": 11.9, "mean_absolute_difference_in_changes_between_members_as_percent_of_their_mean_size": 4.5}, "RPBE against r²SCAN+rVV10": {"on_each_member's_sign": {"agree": 5, "disagree": 0}, "on_each_pair's_order": {"agree": 10, "disagree": 0}, "mean_difference": 0.714, "mean_absolute_difference_as_percent_of_the_mean_size": 11.6, "mean_absolute_difference_in_changes_between_members_as_percent_of_their_mean_size": 17.2}}}]}